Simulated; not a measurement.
{"formula": "BiOSe", "space_group": "I4/mmm", "property": "refractive index and optical absorption", "method": {"name": "r²SCAN by independent particles, moved to HSE06's gap, without excitons, local fields, phonons or spin–orbit coupling", "program": "dft", "known_error": "In our tests on 54 crystals with direct gaps over 1.2 eV, it missed the refractive index measured below the gap by 3% on average, while Abbe numbers were about a quarter too high, and absorption near the edge was often only half the measured."}, "notes": ["Local fields, which are strong in a molecule or a molecular ion, would lower the index most along its bonds, and can halve the birefringence. If p, d or f levels of Bi form a band edge, spin–orbit coupling mixes them, which can shrink the spread between polarisations.", "The onsets share the error of HSE06's gap. In our tests on 56 compounds of Tl, Pb or Bi, HSE06 without spin–orbit coupling missed the measured gap by 0.5 eV on average, and was usually too wide.", "Coordinates of k are in the reciprocal axes of the conventional cell.", "The remaining notes are on the crystal's structure and ground state.", "The ground state's two gaps alone don't show whether spin–orbit coupling has inverted the bands.", "Without spin–orbit coupling, the gap in r²SCAN of a compound of Pb, Bi or Po can be far wider than the real one, as it is in PbTe and Bi₂Te₃.", "With spin–orbit coupling a gap in r²SCAN is usually too narrow, unless the bands are inverted, so it needn't be nearer the real one than the gap without."], "caution": "Some of these results are doubtful; see the notes after them.", "structure": {"cell": {"a": 3.994, "c": 15.541}, "sites": [["Bi", "4e", 0, 0, 0.1694], ["O", "4d", 0, 0.5, 0.25], ["Se", "4e", 0, 0, 0.4246]], "relaxed_in": "r²SCAN", "starting_structure": "a calculated one from the Alexandria database"}, "values": {"refractive_index_at_long_wavelengths": 3.17, "electronic_permittivity": 10.0, "refractive_index_at_589_nm": 3.25, "refractive_index_at_589_nm_by_polarisation": {"across c": 3.15, "along c": 3.54}, "birefringence_at_long_wavelengths": 0.228, "birefringence_at_589_nm": 0.39, "abbe_number": null, "onset_of_direct_absorption_at_1_per_μm_eV": 1.28, "onset_above_band_gap_eV": 0.24, "onset_of_direct_absorption_at_10_per_μm_eV": 1.5, "direct_absorption_at_589_nm_per_μm": 17, "efficiency_of_an_ideal_solar_cell_0.5_μm_thick_by_direct_absorption_percent": 24.9}, "ground_state": {"method": "r²SCAN", "program": "dft", "energy_above_hull_meV_per_atom": 39, "magnetic_order": "none"}, "notes_on_the_results": {"notes": ["Every transition is moved up by 0.42 eV, which makes the least direct gap 1.28 eV, as in HSE06. The band gap in HSE06 is 1.04 eV, and without phonons nothing is absorbed between the two.", "The transition across r²SCAN's least direct gap, at a point near k = (0.26, 0.24, 1), is allowed: its Kane energy 2|p|²/m is 3.1 eV, as a mean over polarisations (4.6 across c and 0.00 along c).", "Some polarisation reaches 1 per μm at 1.28 eV, and at 1.67 eV all of them do, a spread of 0.39 eV. By axis, it is first reached at 1.28 eV across c and 1.67 eV along c.", "Up to 8 eV, the mean ε₂, smoothed, has peaks of 5.5 at 2.5 eV and 16 at 5.6 eV.", "Light of 589 nm lies above the direct gap, so the index there is the real part of a complex one, which we haven't tested and which can change fast with the wavelength. The mean index doesn't rise from 656 nm to 486, where it is 3.27 and 2.87, so it has no Abbe number.", "Sunlight (AM1.5G) offers 46.1 mA/cm² above the band gap of 1.04 eV, of which a film 500 nm thick on a mirror, with no reflection at its front, absorbs 36.4. With only the radiative loss of a perfect absorber with that gap, a film's efficiency would be 24.9%.", "Spin–orbit coupling, which is left out, narrows the least direct gap by 0.29 eV, and may move the onsets by as much."]}, "run_times": {"this_property": ["HSE06 single point with band energies (6 atoms, 147 k-points, bands at 5 k-points): 53 s on 16 vCPUs (Intel Xeon).", "r²SCAN single point with independent-particle optics, 2 runs (6 atoms, 243 k-points): 5 s (1 k-point for the optics, 10 empty bands) and 37 s (25 empty bands) on 4 vCPUs (AMD EPYC).", "Together these used 17 vCPU-minutes."]}}